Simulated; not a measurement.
{"material": "amorphous B₀.₆Ga₀.₄O₁.₅ on monolayer MoS₂", "family": "amorphous insulators on monolayer channels", "design": {"channel": "MoS2", "host": "B", "guest": "Ga", "share": 0.4, "nitrogen": 0}, "what": "one periodic stack of amorphous B₀.₆Ga₀.₄O₁.₅ and monolayer MoS₂, with two interfaces", "formula": "Ga23Mo12B35H8O91S24", "method": "A stack is periodic, with one perfect trigonal prismatic sheet of 12 formula units between the two faces of a film of the insulator. The film was melted and quenched alone by the learned potential PET-MAD, with every mass set to 25 u, and four hydrogens on each face, which extra anions balance (two H₂O in an oxide). Restraints kept it within 21 Å, the anions apart, and each hydrogen on an anion near its face. That potential, with D3's dispersion, laid the sheet on the film and set the stack's height. Then r²SCAN+rVV10 relaxed its atoms for up to about eight steps at Γ, and r²SCAN at one other k-point lined up the sheet and the film's middle by the potentials at their atoms. The insulator's edges are medians over 6 cells of the glass alone, which PET-MAD quenched and r²SCAN relaxed. They are from PBE0 with 1/ε∞ of exact exchange, in one snapshot of PET-MAD's zero-point and 300 K vibrations. The sheet is cut from the 2H crystal, as r²SCAN+rVV10 relaxes that. Its edges are the free sheet's in HSE06, each moved as spin–orbit coupling moves r²SCAN's. The code is our DFT code, but for the crystal, the spin–orbit shifts and the glass's ε∞, which are VASP's.", "check_against_measurements": {"summary": "This method failed its check, against 20 barriers for holes by photoemission on MoS₂ and WS₂ of one or more layers. A change of insulator was 1.31 eV off (root mean square), where 0.5 was allowed and predicting no change gives 1.28. The values were 1.0 eV off, and the worst, one each of TiO₂ and ZnO, 2.5 eV. Three changes of channel on silica were 0.95 eV off, against 0.57. Six conduction edges by internal photoemission were from 0.4 eV too low to 1.4 eV too high. These figures are from before hydrogen was tethered to the anions in the melt. The channel's gap, which the barrier for electrons subtracts, is unchecked, as are the density, the permittivity and the bonds.", "properties": {}}, "caveats": ["The barriers rest on the dipoles of the film's faces, which the potential and the assumed amount of hydrogen set, and the standard errors leave that out. The potential feels no long-range field, and nothing keeps a film unpolarised. So a stack's barriers are for the film's middle, between faces whose own can differ by 2 eV. An insulator that is grown on a sheet may meet it quite differently, and its screening of the sheet's gap isn't included.", "A stack has a gap if r²SCAN gives it over 0.3 eV at its one k-point. The others are averaged in, and the mean is unsound if they are the majority.", "By our own rule, a cell is partly crystallised if its cations' strongest Bragg peak is over half a perfect crystal's. Glassy ones have 0.15 to 0.4 of it, and some lie between.", "The hybrid's gaps of these glasses can miss those of real films by about 2 eV either way. Silica's is 9.9 eV against a measured 8.9 (Afanas'ev and Stesmans, 2000).", "The quick quench leaves defects in some films, such as molecules of water, or silicon with under four anions."], "this_stack": {"electron_barrier_ev": 1.479, "hole_barrier_ev": 3.778, "r2scan_gap_at_one_k_point_ev": 2.134}, "mean_of_all_stacks": {"electron_barrier_ev": 1.578, "hole_barrier_ev": 3.681, "percent_with_a_gap": 100.0}, "partly_crystallised": false, "strongest_bragg_peak_of_the_cations": 0.187, "closest_pair_across_without_hydrogen": {"atoms": "S–O", "angstrom": 3.06}, "hydrogens_on_no_anion": 0, "oxygens_with_two_or_more_hydrogens": 1, "quench_ps": 15.9, "structure_from_learned_potential": {"lattice_angstrom": [[11.0, 0.0, 0.0], [-5.5, 9.526, 0.0], [0.0, 0.0, 27.286]], "sites_fractional": [["Mo", 0.1676, 0.6727, 0.0585], ["S", 0.8333, 0.339, 0.0023], ["S", 0.8329, 0.3373, 0.1158], ["Mo", 0.3341, 0.0053, 0.0578], ["S", 0.0008, 0.6735, 0.0027], ["S", 0.0013, 0.673, 0.1162], ["Mo", 0.1674, 0.1714, 0.058], ["S", 0.8346, 0.8374, 0.0012], ["S", 0.8329, 0.8386, 0.115], ["Mo", 0.334, 0.5049, 0.0579], ["S", 0.0007, 0.1724, 0.001], ["S", 0.9999, 0.1706, 0.1148], ["Mo", 0.5002, 0.8377, 0.0572], ["S", 0.1662, 0.5052, 0.0014], ["S", 0.1672, 0.5056, 0.1149], ["Mo", 0.5012, 0.3392, 0.0577], ["S", 0.1665, 0.0042, 0.0012], ["S", 0.1683, 0.0062, 0.1153], ["Mo", 0.667, 0.6712, 0.058], ["S", 0.334, 0.3385, 0.0009], ["S", 0.3349, 0.3385, 0.1147], ["Mo", 0.8335, 0.0042, 0.0575], ["S", 0.5005, 0.6707, 0.0007], ["S", 0.5003, 0.6724, 0.1146], ["Mo", 0.6661, 0.1712, 0.0582], ["S", 0.3332, 0.838, 0.0008], ["S", 0.3361, 0.8396, 0.1148], ["Mo", 0.8335, 0.5057, 0.0592], ["S", 0.5009, 0.1722, 0.0007], ["S", 0.4998, 0.173, 0.1147], ["Mo", 0.0008, 0.839, 0.0589], ["S", 0.6687, 0.5059, 0.0013], ["S", 0.6657, 0.5052, 0.1154], ["Mo", 0.9999, 0.338, 0.0584], ["S", 0.6669, 0.0055, 0.0005], ["S", 0.6661, 0.0028, 0.1137], ["Ga", 0.1797, 0.5668, 0.3036], ["O", 0.6411, 0.6547, 0.7096], ["B", 0.6114, 0.1804, 0.3219], ["O", 0.8508, 0.0775, 0.5572], ["Ga", 0.8464, 0.9796, 0.6107], ["Ga", 0.5546, 0.1717, 0.5286], ["B", 0.0619, 0.8989, 0.6175], ["O", 0.162, 0.0012, 0.3135], ["O", 0.8351, 0.2944, 0.8825], ["B", 0.1567, 0.6775, 0.7133], ["O", 0.7471, 0.897, 0.2941], ["B", 0.6098, 0.8501, 0.2868], ["O", 0.1537, 0.2488, 0.6388], ["O", 0.3862, 0.8234, 0.5076], ["Ga", 0.4493, 0.5885, 0.3432], ["Ga", 0.6292, 0.7276, 0.5329], ["B", 0.2717, 0.2562, 0.7549], ["O", 0.8343, 0.8218, 0.3568], ["Ga", 0.5337, 0.9515, 0.4701], ["O", 0.3515, 0.2598, 0.4739], ["O", 0.2762, 0.5099, 0.4775], ["O", 0.5066, 0.5345, 0.2376], ["Ga", 0.121, 0.8143, 0.4355], ["O", 0.2659, 0.1495, 0.7862], ["O", 0.5147, 0.5586, 0.4909], ["O", 0.1848, 0.645, 0.6673], ["Ga", 0.1167, 0.8228, 0.3245], ["O", 0.0239, 0.4385, 0.3346], ["O", 0.2805, 0.9401, 0.3976], ["O", 0.6733, 0.6047, 0.8662], ["O", 0.764, 0.0667, 0.8577], ["O", 0.0624, 0.3972, 0.6629], ["B", 0.0825, 0.0063, 0.5026], ["O", 0.3958, 0.287, 0.2735], ["O", 0.6742, 0.3724, 0.7182], ["O", 0.6124, 0.3568, 0.5394], ["O", 0.4428, 0.0594, 0.583], ["B", 0.0134, 0.3765, 0.378], ["B", 0.7189, 0.9546, 0.828], ["O", 0.9197, 0.5621, 0.56], ["Ga", 0.3168, 0.3943, 0.251], ["O", 0.4229, 0.7855, 0.6075], ["B", 0.0512, 0.2691, 0.6545], ["O", 0.4178, 0.9671, 0.6862], ["O", 0.2637, 0.7823, 0.7385], ["B", 0.6725, 0.0467, 0.2235], ["O", 0.2052, 0.9787, 0.6077], ["O", 0.2668, 0.5328, 0.614], ["B", 0.9447, 0.8354, 0.7938], ["Ga", 0.6615, 0.65, 0.6432], ["O", 0.935, 0.5273, 0.9076], ["O", 0.8038, 0.7536, 0.7994], ["O", 0.426, 0.6282, 0.5501], ["O", 0.6934, 0.4012, 0.8814], ["O", 0.0255, 0.6022, 0.7319], ["O", 0.5561, 0.6413, 0.7973], ["O", 0.1759, 0.3436, 0.2089], ["Ga", 0.3126, 0.3629, 0.6074], ["O", 0.7676, 0.5688, 0.6209], ["O", 0.7173, 0.2086, 0.8048], ["B", 0.8073, 0.9214, 0.3396], ["B", 0.3902, 0.8519, 0.7128], ["O", 0.2902, 0.4786, 0.3055], ["Ga", 0.6345, 0.4865, 0.4899], ["O", 0.3082, 0.3759, 0.5379], ["O", 0.1171, 0.416, 0.413], ["O", 0.503, 0.4844, 0.6223], ["O", 0.0088, 0.7571, 0.6106], ["O", 0.8097, 0.0905, 0.2188], ["B", 0.892, 0.7907, 0.395], ["Ga", 0.44, 0.9792, 0.245], ["O", 0.6745, 0.1024, 0.5137], ["Ga", 0.3375, 0.1087, 0.4354], ["O", 0.8824, 0.5328, 0.8014], ["O", 0.5029, 0.7568, 0.3139], ["O", 0.024, 0.7772, 0.7817], ["O", 0.6969, 0.1259, 0.3303], ["O", 0.9598, 0.8981, 0.5189], ["O", 0.6073, 0.4219, 0.8056], ["O", 0.767, 0.2263, 0.6962], ["Ga", 0.5875, 0.3791, 0.6058], ["O", 0.0055, 0.9798, 0.7959], ["B", 0.1688, 0.525, 0.6489], ["Ga", 0.3351, 0.1407, 0.319], ["O", 0.2642, 0.869, 0.2284], ["O", 0.6704, 0.8963, 0.505], ["B", 0.6599, 0.4812, 0.8519], ["B", 0.1205, 0.0947, 0.779], ["O", 0.5671, 0.5139, 0.3395], ["B", 0.258, 0.7297, 0.4937], ["O", 0.9161, 0.15, 0.6591], ["B", 0.7849, 0.1387, 0.6663], ["B", 0.37, 0.6586, 0.5907], ["Ga", 0.588, 0.4405, 0.2773], ["O", 0.4717, 0.0929, 0.4711], ["O", 0.0482, 0.7152, 0.269], ["O", 0.5971, 0.1084, 0.211], ["O", 0.6968, 0.7894, 0.5996], ["O", 0.9814, 0.949, 0.6343], ["O", 0.1256, 0.2013, 0.7493], ["O", 0.8416, 0.0414, 0.3644], ["Ga", 0.5971, 0.7767, 0.7477], ["Ga", 0.3529, 0.8094, 0.3895], ["O", 0.8837, 0.2603, 0.3889], ["B", 0.8221, 0.41, 0.8899], ["B", 0.6918, 0.2923, 0.6835], ["O", 0.6803, 0.4388, 0.4341], ["B", 0.7708, 0.1932, 0.847], ["O", 0.6877, 0.0254, 0.6401], ["O", 0.6443, 0.2736, 0.6372], ["O", 0.6427, 0.316, 0.329], ["O", 0.5791, 0.9136, 0.2471], ["B", 0.9771, 0.6367, 0.773], ["O", 0.4743, 0.7933, 0.711], ["B", 0.741, 0.0279, 0.5276], ["O", 0.1904, 0.624, 0.2398], ["Ga", 0.7388, 0.3667, 0.7793], ["O", 0.7362, 0.4884, 0.2394], ["O", 0.9879, 0.7061, 0.4882], ["B", 0.377, 0.5158, 0.5106], ["O", 0.404, 0.1077, 0.879], ["O", 0.7005, 0.9422, 0.78], ["O", 0.1427, 0.1368, 0.5241], ["Ga", 0.5515, 0.4985, 0.7547], ["B", 0.1646, 0.7338, 0.2438], ["O", 0.3766, 0.3723, 0.7355], ["O", 0.1522, 0.985, 0.4644], ["B", 0.266, 0.2525, 0.5094], ["O", 0.9963, 0.758, 0.3825], ["Ga", 0.5762, 0.3815, 0.381], ["B", 0.8879, 0.7668, 0.4916], ["O", 0.1511, 0.6567, 0.528], ["O", 0.3961, 0.2262, 0.3799], ["B", 0.8971, 0.6318, 0.5977], ["O", 0.3794, 0.2273, 0.6023], ["O", 0.7624, 0.6678, 0.5175], ["O", 0.4743, 0.0842, 0.3038], ["B", 0.3345, 0.0877, 0.5997], ["O", 0.8559, 0.79, 0.442], ["B", 0.2506, 0.5087, 0.4283], ["O", 0.6836, 0.8273, 0.8558], ["O", 0.3569, 0.6024, 0.3971], ["O", 0.2355, 0.74, 0.3366], ["B", 0.8071, 0.1454, 0.3606], ["O", 0.5329, 0.9076, 0.4073], ["B", 0.681, 0.6994, 0.8288], ["B", 0.0213, 0.6407, 0.526], ["O", 0.2155, 0.7129, 0.4444], ["Ga", 0.4973, 0.9623, 0.6292], ["H", 0.1578, 0.4213, 0.2082], ["H", 0.8259, 0.534, 0.2562], ["H", 0.5444, 0.5497, 0.2048], ["H", 0.865, 0.1837, 0.2056], ["H", 0.3641, 0.113, 0.8481], ["H", 0.4944, 0.1918, 0.8802], ["H", 0.7065, 0.8393, 0.8902], ["H", 0.9165, 0.6031, 0.9124]]}, "structure_after_r2scan": {"lattice_angstrom": [[11.0, 0.0, 0.0], [-5.5, 9.526, 0.0], [0.0, 0.0, 27.286]], "sites_fractional": [["Mo", 0.2052, 0.7129, 0.0542], ["S", 0.8714, 0.3799, 0.9974], ["S", 0.8709, 0.3783, 0.1115], ["Mo", 0.3717, 0.0465, 0.0535], ["S", 0.0388, 0.7135, 0.9975], ["S", 0.039, 0.7136, 0.1118], ["Mo", 0.2049, 0.2127, 0.0536], ["S", 0.8722, 0.8786, 0.996], ["S", 0.871, 0.8802, 0.1107], ["Mo", 0.3713, 0.5457, 0.0536], ["S", 0.039, 0.2137, 0.996], ["S", 0.0364, 0.2107, 0.1103], ["Mo", 0.5378, 0.8791, 0.053], ["S", 0.2043, 0.5461, 0.9967], ["S", 0.205, 0.5455, 0.1111], ["Mo", 0.5384, 0.3796, 0.0534], ["S", 0.2048, 0.0459, 0.9964], ["S", 0.2056, 0.047, 0.1111], ["Mo", 0.7051, 0.7128, 0.0535], ["S", 0.3715, 0.3794, 0.9962], ["S", 0.3721, 0.3793, 0.1107], ["Mo", 0.8715, 0.0458, 0.0526], ["S", 0.5382, 0.7122, 0.9961], ["S", 0.5383, 0.713, 0.1107], ["Mo", 0.7043, 0.2128, 0.0536], ["S", 0.3706, 0.8791, 0.9963], ["S", 0.373, 0.8803, 0.1108], ["Mo", 0.8719, 0.5464, 0.0546], ["S", 0.538, 0.2128, 0.9961], ["S", 0.5381, 0.2133, 0.1108], ["Mo", 0.0387, 0.88, 0.0541], ["S", 0.7064, 0.5464, 0.9966], ["S", 0.704, 0.5463, 0.1111], ["Mo", 0.038, 0.379, 0.0538], ["S", 0.7041, 0.0463, 0.9956], ["S", 0.7051, 0.0453, 0.1093], ["Ga", 0.172, 0.5476, 0.3068], ["O", 0.6126, 0.6584, 0.7091], ["B", 0.6061, 0.1633, 0.3232], ["O", 0.8477, 0.064, 0.5601], ["Ga", 0.8434, 0.9635, 0.6125], ["Ga", 0.5526, 0.1602, 0.5308], ["B", 0.0601, 0.8859, 0.6211], ["O", 0.16, 0.9843, 0.3163], ["O", 0.8292, 0.3155, 0.877], ["B", 0.1233, 0.6747, 0.7005], ["O", 0.7349, 0.8694, 0.2973], ["B", 0.5985, 0.8277, 0.2906], ["O", 0.1506, 0.2315, 0.6409], ["O", 0.3824, 0.8106, 0.513], ["Ga", 0.4395, 0.5682, 0.3465], ["Ga", 0.6272, 0.7141, 0.5342], ["B", 0.2439, 0.266, 0.7559], ["O", 0.8332, 0.8058, 0.3595], ["Ga", 0.5273, 0.9367, 0.4737], ["O", 0.3482, 0.2448, 0.4756], ["O", 0.2699, 0.4941, 0.4818], ["O", 0.502, 0.5253, 0.2421], ["Ga", 0.1195, 0.7976, 0.4385], ["O", 0.243, 0.1698, 0.7909], ["O", 0.5103, 0.5445, 0.4929], ["O", 0.1653, 0.6274, 0.6607], ["Ga", 0.1144, 0.8061, 0.3275], ["O", 0.0175, 0.4205, 0.3386], ["O", 0.2796, 0.9225, 0.4009], ["O", 0.6545, 0.6141, 0.8638], ["O", 0.7605, 0.0857, 0.8537], ["O", 0.0608, 0.3806, 0.6666], ["B", 0.0808, 0.9905, 0.5056], ["O", 0.3922, 0.2751, 0.2756], ["O", 0.6517, 0.3469, 0.7116], ["O", 0.6066, 0.3444, 0.5415], ["O", 0.4383, 0.0418, 0.5839], ["B", 0.0048, 0.358, 0.382], ["B", 0.7148, 0.972, 0.8248], ["O", 0.9142, 0.5494, 0.5642], ["Ga", 0.3125, 0.3821, 0.2526], ["O", 0.4266, 0.7668, 0.6147], ["B", 0.0495, 0.2524, 0.6578], ["O", 0.4267, 0.9748, 0.6851], ["O", 0.2193, 0.7957, 0.7218], ["B", 0.6655, 0.0195, 0.2249], ["O", 0.2037, 0.9619, 0.6117], ["O", 0.2653, 0.5154, 0.6172], ["B", 0.9207, 0.8364, 0.787], ["Ga", 0.6518, 0.6364, 0.6454], ["O", 0.9206, 0.5506, 0.9], ["O", 0.7821, 0.756, 0.7962], ["O", 0.4244, 0.6146, 0.5532], ["O", 0.6789, 0.4117, 0.8749], ["O", 0.9895, 0.5992, 0.7174], ["O", 0.5363, 0.6611, 0.7981], ["O", 0.1761, 0.3323, 0.2089], ["Ga", 0.3102, 0.3451, 0.6104], ["O", 0.7618, 0.5561, 0.6252], ["O", 0.6893, 0.2149, 0.8042], ["B", 0.801, 0.9013, 0.3416], ["B", 0.3608, 0.8528, 0.7109], ["O", 0.2822, 0.4593, 0.3084], ["Ga", 0.6294, 0.4716, 0.4915], ["O", 0.3085, 0.3605, 0.541], ["O", 0.1059, 0.3992, 0.4185], ["O", 0.4991, 0.4666, 0.6259], ["O", 0.0033, 0.7434, 0.6151], ["O", 0.8012, 0.0572, 0.2209], ["B", 0.8903, 0.7752, 0.398], ["Ga", 0.4344, 0.9595, 0.2453], ["O", 0.6704, 0.088, 0.5174], ["Ga", 0.334, 0.0922, 0.4372], ["O", 0.8574, 0.5373, 0.7902], ["O", 0.4921, 0.739, 0.3191], ["O", 0.9909, 0.7783, 0.7656], ["O", 0.6888, 0.1061, 0.3329], ["O", 0.9568, 0.8831, 0.5217], ["O", 0.5845, 0.4333, 0.8013], ["O", 0.7611, 0.2082, 0.6975], ["Ga", 0.5884, 0.3653, 0.6087], ["O", 0.9895, 0.9794, 0.7953], ["B", 0.1611, 0.5073, 0.6493], ["Ga", 0.3324, 0.1263, 0.3196], ["O", 0.2569, 0.8506, 0.2311], ["O", 0.6672, 0.8829, 0.5075], ["B", 0.6412, 0.492, 0.8479], ["B", 0.099, 0.0984, 0.7787], ["O", 0.5603, 0.4971, 0.3428], ["B", 0.2544, 0.7159, 0.4986], ["O", 0.9137, 0.134, 0.6613], ["B", 0.7824, 0.12, 0.6695], ["B", 0.3701, 0.6422, 0.5948], ["Ga", 0.5836, 0.4298, 0.2796], ["O", 0.4694, 0.0798, 0.4735], ["O", 0.0432, 0.6963, 0.2728], ["O", 0.5921, 0.0814, 0.2101], ["O", 0.6958, 0.7744, 0.6004], ["O", 0.9815, 0.9395, 0.6367], ["O", 0.0988, 0.1947, 0.7449], ["O", 0.8374, 0.0239, 0.3652], ["Ga", 0.5783, 0.792, 0.7464], ["Ga", 0.3502, 0.7889, 0.3926], ["O", 0.8753, 0.2399, 0.3919], ["B", 0.8112, 0.4284, 0.884], ["B", 0.6858, 0.2706, 0.6812], ["O", 0.6748, 0.4218, 0.4362], ["B", 0.7582, 0.2088, 0.8439], ["O", 0.6845, 0.0002, 0.6455], ["O", 0.653, 0.2559, 0.6328], ["O", 0.638, 0.2988, 0.3311], ["O", 0.5688, 0.8896, 0.2503], ["B", 0.944, 0.637, 0.7588], ["O", 0.4203, 0.7749, 0.7244], ["B", 0.7376, 0.014, 0.5304], ["O", 0.1857, 0.606, 0.2432], ["Ga", 0.7078, 0.3673, 0.7748], ["O", 0.7329, 0.479, 0.2428], ["O", 0.9845, 0.6903, 0.4916], ["B", 0.3735, 0.5009, 0.5136], ["O", 0.3882, 0.1492, 0.8838], ["O", 0.6959, 0.9568, 0.7765], ["O", 0.1429, 0.1207, 0.5276], ["Ga", 0.5162, 0.5144, 0.7575], ["B", 0.1593, 0.7155, 0.2469], ["O", 0.3441, 0.3861, 0.737], ["O", 0.1496, 0.9682, 0.4674], ["B", 0.2653, 0.237, 0.5121], ["O", 0.9953, 0.7433, 0.386], ["Ga", 0.5718, 0.3637, 0.3827], ["B", 0.885, 0.7511, 0.4943], ["O", 0.147, 0.6431, 0.533], ["O", 0.3919, 0.208, 0.3815], ["B", 0.8916, 0.6183, 0.6021], ["O", 0.3783, 0.2106, 0.6064], ["O", 0.7583, 0.6518, 0.5198], ["O", 0.4707, 0.0699, 0.3033], ["B", 0.3326, 0.071, 0.6029], ["O", 0.8522, 0.7736, 0.4449], ["B", 0.2409, 0.4912, 0.4326], ["O", 0.6822, 0.8468, 0.8536], ["O", 0.3466, 0.582, 0.4006], ["O", 0.2283, 0.7195, 0.3408], ["B", 0.8002, 0.1263, 0.3627], ["O", 0.5289, 0.8873, 0.4118], ["B", 0.665, 0.7129, 0.8278], ["B", 0.0167, 0.6262, 0.5301], ["O", 0.2135, 0.6971, 0.4492], ["Ga", 0.4985, 0.9496, 0.6294], ["H", 0.161, 0.4118, 0.2059], ["H", 0.8233, 0.525, 0.2592], ["H", 0.5423, 0.5545, 0.2098], ["H", 0.8598, 0.1458, 0.205], ["H", 0.3506, 0.15, 0.8518], ["H", 0.4856, 0.2214, 0.8819], ["H", 0.6911, 0.8559, 0.8888], ["H", 0.8947, 0.6203, 0.9072]]}, "definitions": "The barrier for holes is the channel's valence edge less the insulator's, and that for electrons is the insulator's conduction edge less the channel's. By our own rule, the glass's valence edge passes over one filled level for every 20 anions, which in oxides usually puts it 0.2 to 0.7 eV under the highest, and with nitrogen can put it further. Its conduction edge passes over up to as many empty levels that are spread over fewer than ten atoms.", "run_times": ["r²SCAN and HSE06 on the channel in our DFT code, 2 runs (3 to 12 atoms): 8 to 30 s each on 16 vCPUs (AMD EPYC, Intel Xeon).", "melt, quench and vibrations of the glass with PET-MAD, 6 runs (125 atoms): 2,158 to 3,386 s each on 4 vCPUs (AMD EPYC).", "r²SCAN relaxation of the glass in our DFT code, 6 runs (125 atoms): 205 to 811 s each on 16 vCPUs (AMD EPYC, Intel Xeon).", "levels of the glass in our DFT code, once with HSE06 and twice with dielectric-dependent PBE0, 6 runs (125 atoms): 286 to 542 s each on 16 vCPUs (AMD EPYC).", "melt and quench of the film with PET-MAD, 16 runs (157 atoms): 2,192 to 3,874 s each on 4 vCPUs (AMD EPYC).", "relaxation of the sheet on the film with PET-MAD and D3, 16 runs (193 atoms): 557 to 1,065 s each on 4 vCPUs (AMD EPYC).", "r²SCAN+rVV10 relaxation of the stack in our DFT code, 16 runs (193 atoms): 68 to 177 s each on 16 vCPUs (AMD EPYC, Intel Xeon)."]}